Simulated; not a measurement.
{"step": "cyclo[CH(SiCl)CHCHCHCH]* → cyclo[CH(Si)CHCHCHCH]* + Cl*", "face": "Mo₃Si(110)", "about": "Part of a network of reactions for the thermal atomic layer deposition of Mo3Si on itself. The slab was cut from the crystal at rev-vdW-DF2's lattice (a = 4.891 Å), and is 6.7 Å thick, with its lowest 44% of atoms held and Si outermost. In rev-vdW-DF2 it had the lowest surface energy of 15 endings of 5 low-index faces that aren't polar, each in its smallest cell, at chemical potentials midway between those of the film's equilibria with its two neighbouring solids. In rev-vdW-DF2's tests of this slab with Cl, CO and an adatom, a finer k-mesh than the energies' moved an energy of adsorption by up to 0.008 eV (0.5%), a wider cell (where the site was the same) by 0.005 eV (0.3%), and more held layers by 0.05 eV (3.1%), where the percentages are of those energies' mean size.", "method": "Plane-wave PAW DFT in our DFT code. rev-vdW-DF2 made the structures and vibrations, from starts that learned potentials proposed, and r²SCAN+rVV10, optB88-vdW and RPBE are single points on those structures. optB88-vdW is close kin to rev-vdW-DF2, so their agreement shows little, and RPBE has no dispersion, so it binds large fragments too weakly. A star marks what is adsorbed. Each fragment is alone in its cell on a clean face, where a film that grows is crowded and rough. Energies are electronic, with no zero-point energy unless they say so. The slab is Mo48Si24, with its lowest 32 atoms held, in a cell of 1.35 nm² by 25 Å, with a dipole correction. Its k-mesh is 2×2 shifted for structures and 3×3 shifted for energies, which are extrapolated from a Gaussian smearing of 0.2 eV. Each energy had a search for lower electronic states. rev-vdW-DF2's also tested for a magnet, and the other methods have spin only where it found one. Wavenumbers are with the slab held still, so by the reduced mass the stretch of a bond to one of its atoms is too low, by up to about half where that atom is much the lighter. Reactants and products are each at their lowest found, and apart, from runs that aren't among those timed here. Atoms count as bonded within 1.22 times the sum of their covalent radii plus 0.1 Å, and hollows of different stacking aren't told apart.", "search": "The learned potential PET-MAD began 18 scans and 40 guesses with the bonds half made, and refined the lowest, which it also tried at 24 other places. Another learned potential climbed from 32 copies of the lowest tops. A second search began from a low pose of cyclo[CH(SiCl)CHCHCHCH]* that DFT had relaxed, and DFT also tried pulling that apart. DFT tried 4 of the lowest paths, and a lower one may exist. Moves between sites and conformers are taken to be faster than the step. One calculator jumped between all these structures, which is the likely cause of any warning on its trajectory's energy.", "known_errors": ["Against 15 barriers of small molecules on Ru, Rh, Ir and NiAl, derived from measurements (three are those of functionals that match molecular beams, one of them RPBE), the mean absolute error was 0.41 eV (46% of the mean size) in rev-vdW-DF2, 0.50 (55%) in r²SCAN+rVV10, 0.35 (39%) in optB88-vdW and 0.16 (18%) in RPBE. On average rev-vdW-DF2 put the 7 from the gas 0.56 eV (77%) too low, the 5 splittings on the surface 0.29 eV (31%) too low and the 3 recombinations 0.28 eV (22%) too high. In rev-vdW-DF2, 29 differences between them of over 0.2 eV (0.87 on average) were 58% off, and 86% had the right sign. So rev-vdW-DF2 missed our pass mark (0.2 eV and 25%, with differences under 50% off and 85% right in sign). RPBE met it. Trends between faces are barely tested. No measured case had a halogen, a precursor or a large ligand, or was on Mo or a silicide.", "A random 162 steps were searched again on PET-MAD alone, about three times as hard and from another seed. In rev-vdW-DF2 its top was over 0.1 eV lower (about 14% of a typical barrier) in 24, and that much higher in 11. Only 10 of the lower ones were converged saddles that lead to the products, and those were at most 0.5 eV lower.", "As a test of the program alone, VASP made r²SCAN+rVV10 single points on the same structures for 1099 steps of smaller fragments without spin. Its barriers differed from our DFT code's by a mean 0.004 eV (0.6% of their mean size), and by at most 0.03."], "outcome": "The top is a saddle that was converged on DFT's forces, with a negative curvature along its mode. DFT relaxations from its two sides gave the structures before and after it. Those could stop at 0.05 eV/Å, so either may be a shelf and no true minimum.", "top_above_the_reactants_eV": {"rev-vdW-DF2": 0.62, "r²SCAN+rVV10": 0.68, "optB88-vdW": 0.52, "RPBE": 0.21, "range": "0.47 eV, 93% of their mean size (0.16 eV without RPBE)"}, "reaction_energy_eV": {"rev-vdW-DF2": 0.42, "r²SCAN+rVV10": 0.43, "optB88-vdW": 0.32, "RPBE": -0.04, "range": "0.47 eV, 155% of their mean size (0.11 eV without RPBE)", "signs": "differ, but only by RPBE's"}, "rates": {"about": "By transition-state theory, at kT/h over the highest in free energy of the top and the two sides, with no tunnelling, diffusion or count of equivalent paths. Where two fragments meet, a constant is per site, and is to be multiplied by both coverages. The adsorbate's atoms vibrate harmonically on a rigid slab, with imaginary modes and those under 50 cm⁻¹ raised to that, which understates the entropy of what is loosely bound.", "°C": [200, 300, 400], "forward": {"rev-vdW-DF2_zero_point_change_to_the_top_eV": 0.03, "rev-vdW-DF2_prefactor_over_the_top_at_300_°C_per_s": "1.1e+14", "log10_rate_constant_per_s": {"rev-vdW-DF2": [7.0, 8.3, 9.2], "r²SCAN+rVV10": [6.4, 7.8, 8.8], "optB88-vdW": [8.1, 9.2, 10.0], "RPBE": [11.4, 11.9, 12.3], "range": [5.0, 4.1, 3.5], "range_without_RPBE": [1.7, 1.4, 1.2]}}, "backward": {"rev-vdW-DF2_zero_point_change_to_the_top_eV": -0.01, "rev-vdW-DF2_prefactor_over_the_top_at_300_°C_per_s": "1.3e+12", "log10_rate_constant_per_s": {"rev-vdW-DF2": [10.0, 10.4, 10.7], "r²SCAN+rVV10": [9.5, 9.9, 10.3], "optB88-vdW": [10.1, 10.5, 10.7], "RPBE": [9.5, 10.0, 10.3], "range": [0.6, 0.6, 0.4], "range_without_RPBE": [0.6, 0.6, 0.4]}}}, "in_rev-vdW-DF2": {"apart": {"cyclo[CH(SiCl)CHCHCHCH]*": "Si to 1 Mo and 1 Si; C to 1 Mo (×2); C to 1 Mo and 1 Si; C to 1 Si", "Cl*": "Cl to 1 Mo and 1 Si", "cyclo[CH(Si)CHCHCHCH]*": "Si to 2 Mo and 2 Si"}, "along_the_path": {"before": {"eV_against_the_top_on_the_structures_mesh": -0.02, "parting_Cl1–Si2_Å": 2.2, "bonded": "Si to 2 Mo and 2 Si; C to 1 Si"}, "top": {"eV_against_the_top_on_the_structures_mesh": 0.0, "parting_Cl1–Si2_Å": 2.37, "bonded": "Cl to 1 Si; Si to 2 Mo and 2 Si"}, "after": {"eV_against_the_top_on_the_structures_mesh": -0.22, "parting_Cl1–Si2_Å": 3.35, "bonded": "Cl to 1 Mo and 1 Si; Si to 2 Mo and 2 Si"}}, "at_the_top": {"bonds_to_the_slab_Å": {"Cl1–Si(s)": [2.51], "Si2–Mo(s)": [2.49, 2.57], "Si2–Si(s)": [2.56, 2.6]}, "own_bonds_Å": {"Cl1–Si2": 2.37, "Si2–C3": 1.95, "C3–C5": 1.48, "C5–C7": 1.37, "C7–C9": 1.43, "C3–C11": 1.48, "C9–C11": 1.39}, "bader_charge_e": -0.39, "bader_charges_e": {"Cl1": -0.67, "Si2": 0.78, "C3": -0.56, "C5": -0.06, "C7": -0.02, "C9": -0.03, "C11": -0.1}, "work_function_eV": {"clean": 4.7, "with_it": 4.53}, "d_band_centre_of_the_bonded_atoms_when_clean_eV": -0.28, "largest_move_of_a_slab_atom_Å": 0.08, "wavenumbers_cm-1": "20i 52 64 80 109 113 145 184 216 232 304 437 551 678 736 757 806 807 878 889 910 949 972 1036 1067 1096 1208 1274 1378 1394 1499 3015 3100 3117 3125 3141", "structure_Å": "Cl1 0.00 0.00 2.51; Si2 -0.15 2.11 1.46; C3 0.02 3.15 3.11; H4 -0.67 2.70 3.83; C5 1.48 3.05 3.36; H6 1.99 2.13 3.64; C7 2.06 4.27 3.10; H8 3.12 4.49 3.13; C9 1.04 5.21 2.73; H10 1.20 6.25 2.47; C11 -0.19 4.56 2.73; H12 -1.17 5.03 2.61; Si(s) -0.04 0.01 0.00; Mo(s) -1.64 2.02 -0.53; Mo(s) 1.47 2.25 -0.53; Si(s) -0.08 4.26 0.01"}}, "run_times": ["a search for a fragment's poses with the learned potential PET-MAD (84 atoms): 748 s on 16 vCPUs (AMD EPYC).", "a search for a step's saddles with the learned potential PET-MAD, 2 runs (84 atoms): 776 to 983 s each on 16 vCPUs (Intel Xeon).", "rev-vdW-DF2 search for a saddle and its ends in our DFT code, with the learned potential PET-MAD choosing the steps, 4 runs (84 atoms): 424 to 1,555 s each on 16 vCPUs (AMD EPYC, Intel Xeon).", "rev-vdW-DF2 relaxation of a slab in our DFT code (72 atoms): 31 s on 16 vCPUs (AMD EPYC).", "rev-vdW-DF2 single point on a slab in our DFT code, with a search for lower electronic states, 3 runs (72 to 84 atoms): 15 to 445 s each on 16 vCPUs (AMD EPYC).", "r²SCAN+rVV10 single point on a slab in our DFT code, with a search for lower electronic states, 2 runs (72 to 84 atoms): 108 to 156 s each on 16 vCPUs (AMD EPYC).", "optB88-vdW single point on a slab in our DFT code, with a search for lower electronic states, 2 runs (72 to 84 atoms): 43 to 56 s each on 16 vCPUs (AMD EPYC).", "RPBE single point on a slab in our DFT code, with a search for lower electronic states, 2 runs (72 to 84 atoms): 35 to 45 s each on 16 vCPUs (AMD EPYC).", "searches for saddles and their ends with a learned potential, and not DFT (84 atoms): 34 s on one shared H100.", "rev-vdW-DF2 force constants of an adsorbate by finite differences in our DFT code, 2 runs (84 atoms): 839 to 1,169 s each on 16 vCPUs (AMD EPYC, Intel Xeon)."]}